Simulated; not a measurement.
{"series": "Mo(CH3C(CH2)(CH3)N)((CH3)3CN)*, on the clean faces of conductors", "what_changes": "the face", "about": "These values are gathered from the members' own records, and the series may have further members that aren't given here. A pair of members is compared in the methods that have both. The methods disagree on it if two put it in opposite orders, each by more than any stated margin, and it's otherwise too close to tell if one is within that margin. Signs are counted likewise. A percentage is null where the mean size is within the margin. Agreement between methods doesn't show that they're right.", "quantities": [{"quantity": "the energy of Mo(solid) + 8 CH4(g) + 2 NH3(g) → Mo(CH3C(CH2)(CH3)N)((CH3)3CN)* + 10.5 H2(g), in eV", "methods_and_checks": ["Plane-wave PAW DFT. rev-vdW-DF2 made the structures and vibrations, from starts that learned potentials proposed, and r²SCAN+rVV10, optB88-vdW and RPBE are single points on those structures. optB88-vdW is close kin to rev-vdW-DF2, so their agreement shows little, and RPBE has no dispersion, so it binds large fragments too weakly. A star marks what is adsorbed. Each fragment is alone in its cell on a clean face, where a film that grows is crowded and rough. Energies are electronic, with no zero-point energy unless they say so. Against 9 binding energies of H, O and small molecules on Ru, Rh and Ir, derived from measurements, the mean absolute error was 0.33 eV (29% of the mean size) in rev-vdW-DF2, 0.49 (43%) in r²SCAN+rVV10, 0.33 (29%) in optB88-vdW and 0.29 (25%) in RPBE. In rev-vdW-DF2, all of them were too strong. RPBE's error is mostly that of NH₃ and two alkanes, which it binds too weakly or not at all. In rev-vdW-DF2, 7 differences between them of over 0.2 eV (0.61 on average) were 25% off, and 100% had the right sign. So rev-vdW-DF2 missed our pass mark (0.2 eV and 25%, with differences under 50% off and 85% right in sign). Trends between faces are barely tested. No measured case had a halogen, a precursor or a large ligand, or was on Mo or a compound. In all 26 whole reactions that were checked against tabulated enthalpies (of metal halides, carbonyls and RuO₄), all four methods put the way from the gaseous precursor to the film too far uphill, by a mean 1.6 to 1.9 eV a molecule (47% to 57% of the mean size). Their spread doesn't show this error, and how it's shared among the steps is unknown."], "members": [{"member": "Mo(110)", "note": "It has a ligand that touches its Mo only by another atom than the usual N, which is 3.43 Å away.", "rev-vdW-DF2": 2.89, "r²SCAN+rVV10": 3.38, "optB88-vdW": 2.78, "RPBE": 6.93}, {"member": "Mo(111)", "rev-vdW-DF2": 2.53, "r²SCAN+rVV10": 2.95, "optB88-vdW": 2.37, "RPBE": 6.29}, {"member": "Mo(321)", "rev-vdW-DF2": 1.85, "r²SCAN+rVV10": 2.27, "optB88-vdW": 1.71, "RPBE": 5.55}, {"member": "Mo₃Si(110)", "rev-vdW-DF2": 4.71, "r²SCAN+rVV10": 5.52, "optB88-vdW": 4.55, "RPBE": 8.01}, {"member": "Mo₅Si₃(110)", "rev-vdW-DF2": 4.22, "r²SCAN+rVV10": 4.88, "optB88-vdW": 4.04, "RPBE": 7.88}, {"member": "hexagonal MoSi₂(10-11)", "rev-vdW-DF2": 4.31, "r²SCAN+rVV10": 4.78, "optB88-vdW": 4.12, "RPBE": 7.72}, {"member": "tetragonal MoSi₂(110)", "rev-vdW-DF2": 4.58, "r²SCAN+rVV10": 5.47, "optB88-vdW": 4.26, "RPBE": 7.95}, {"member": "tetragonal MoSi₂(112)", "rev-vdW-DF2": 4.01, "r²SCAN+rVV10": 4.7, "optB88-vdW": 3.77, "RPBE": 6.99}, {"member": "β-Mo₂N(001)", "note": "It had the program's warning on its electronic state: density in vacuum.", "rev-vdW-DF2": 3.72, "r²SCAN+rVV10": 4.27, "optB88-vdW": 3.41, "RPBE": 7.46}], "agreement": {"margin": 0.05, "all methods but RPBE": {"on_each_member's_sign": {"agree": 9, "disagree": 0}, "on_each_pair's_order": {"agree": 34, "disagree": 1, "too_close_to_tell": 1}}, "all methods": {"on_each_member's_sign": {"agree": 9, "disagree": 0}, "on_each_pair's_order": {"agree": 33, "disagree": 2, "too_close_to_tell": 1}}, "r²SCAN+rVV10 against rev-vdW-DF2": {"on_each_member's_sign": {"agree": 9, "disagree": 0}, "on_each_pair's_order": {"agree": 34, "disagree": 1, "too_close_to_tell": 1}, "mean_difference": 0.6, "mean_absolute_difference_as_percent_of_the_mean_size": 16.5, "mean_absolute_difference_in_changes_between_members_as_percent_of_their_mean_size": 17.5}, "optB88-vdW against rev-vdW-DF2": {"on_each_member's_sign": {"agree": 9, "disagree": 0}, "on_each_pair's_order": {"agree": 36, "disagree": 0}, "mean_difference": -0.201, "mean_absolute_difference_as_percent_of_the_mean_size": 5.5, "mean_absolute_difference_in_changes_between_members_as_percent_of_their_mean_size": 7.4}, "RPBE against rev-vdW-DF2": {"on_each_member's_sign": {"agree": 9, "disagree": 0}, "on_each_pair's_order": {"agree": 34, "disagree": 2}, "mean_difference": 3.55, "mean_absolute_difference_as_percent_of_the_mean_size": 97.4, "mean_absolute_difference_in_changes_between_members_as_percent_of_their_mean_size": 31.8}}}]}